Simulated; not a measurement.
{"film": "amorphous Ga–Zn oxide (Ga:Zn = 1:1)", "defect": "two H in an oxygen vacancy", "method": "Plane-wave PAW DFT in VASP 6.6.1, with the potentials In_d, Ga_d_GW, Zn, O and H, at 450 eV, in a periodic amorphous cell of about 72 metal atoms, made self-consistent at the one k-point (¼, ¼, ¼). Each run begins with a rough one in PBEsol, which in a charged cell gives a BRMIX warning, as it starts from neutral atoms. Every run is a single point at a structure that r²SCAN relaxed in our DFT code, in a cell that a learned potential had quenched. A defect's structure is a minimum from a search about one site. It needn't be the lowest there, nor its charge the stable one. The cell has one defect for about 100 O, and a uniform background cancels any charge. Its O are matched to the perfect film's by the least movement, which also names any vacant site, and a distance from the defect is from the nearest of that site and its H. r²SCAN and LAK are meta-GGAs, and HSE06 is a screened hybrid. A quadrupole coupling, as NMR sees it, is C_Q = eQV_zz/h, where V_zz is the largest principal value in size of the electric field gradient at the nucleus, with the atoms at rest and no spin. η is that tensor's asymmetry, from 0 to 1, and near 1 the sign of C_Q means little. Q is 2.85783 for ²H, −25.58 for ¹⁷O, 772 for ¹¹⁵In, 107 for ⁷¹Ga and 122 for ⁶⁷Zn, in mb (Pyykkö, Mol. Phys. 116, 1328, 2018), the last good to 8%. The cores are frozen, so their polarisation is left out. The atoms described are any H, any hydroxyl's O, the nearest metal to any H on metal and, where electrons are trapped, the nearby metal or pair of metals whose spheres gain most s electrons in r²SCAN. Beside an H, those must also match the metals that hold the electrons in our DFT code. If that leaves no O or no metal, the most changed one is added, which is that within 4 Å whose 1s level the defect moves most, up or down. In, Ga and Zn count as bonded to O within 2.65, 2.35 and 2.5 Å, and to H within 2.45, 2.2 and 2.25, and H to O within 1.3.", "film's_making": "The film is modelled by 8 cubic, periodic and stoichiometric cells of 162 atoms, with no surface and no hydrogen of their own. A learned potential cooled each from a melt, at 10 K/ps from 1,900 to 700 K, at no pressure. r²SCAN relaxed the cells to zero pressure, though a cube keeps a shear stress of about 1 GPa, and aged them: it put a vacancy (neutral, and +2) or a proton at each O, or a hydride beside each metal atom, relaxed, undid that and relaxed again, and kept any form that was over 0.04 eV lower with no O–O or metal–metal bond. A wider search can still find lower ones. A sputtered or ALD film isn't made so, and its structure may differ.", "known_errors": "Against PySCF's r²SCAN with all electrons in 11 small molecules, the gradients at In, Ga and Zn were on average 10 to 12% too small with the usual potentials, and 2 to 4% with semicore ones, which free the next s and p shells. With either they were about 4% too small at O, and 3% too large at H. In four cells of amorphous InGaZnO₄, semicore potentials raised In's by 10%, Ga's by 9% and Zn's by 4%. No value here is corrected for that. In five defects' cells with the usual potentials, a cutoff of 600 eV or four k-points moved an element's in r²SCAN by under 1% on average. No larger cell was tried, and no second code has repeated a film.", "lab_check": "Against seven measured couplings of Zn, Ga and O in crystalline oxides and hydroxides, r²SCAN's median miss was 20%, which misses our bar of 15%, LAK's 20% and HSE06's 18%. r²SCAN's were 20 to 26% too small at three Ga, 43% at the one Zn, and up to 17% too large at three O. With semicore potentials, which we tried afterwards, its median miss was 18%. We found none at In or H, or in a film.", "series": "Quadrupole couplings: pairs of H in oxygen vacancies in amorphous Ga–Zn oxide (Ga:Zn = 1:1)", "cell": {"name": "cell 3, site 78", "atoms_with_no_defect": "Ga36 Zn36 O90", "side_Å": 12.71, "film's_density_g/cm³": 5.17}, "charge": "+2", "hydrogen_is": "one H on metal and a hydroxyl", "metals_about_the_vacant_site_in_the_perfect_film": "GaZn2", "atoms_within_4_Å_of_the_defect_or_described_below,_by_their_numbers_in_this_cell,_xyz_in_Å": "the vacant site: 0.11 -0.04 0.19; H 161: 0.00 0.00 0.00; H 162: -0.33 -2.96 -0.18; O 155: -1.19 -2.84 0.30; Ga 19: -0.65 1.51 -0.03; O 140: 0.70 -3.84 -1.61; Zn 46: 1.56 -0.72 -1.11; Zn 56: -1.27 -1.13 1.25; Zn 68: -0.99 -4.20 1.93; Zn 43: -2.45 -3.57 -1.43; O 114: -0.40 -0.55 2.88; O 94: 2.36 -2.14 -0.22; O 104: -2.22 1.46 -0.94; O 98: -0.91 2.09 1.79; Zn 69: 0.63 1.12 2.82; O 105: 2.01 1.70 1.59; O 121: 0.35 2.88 -0.68; Ga 6: -0.33 -5.24 -2.18; Ga 17: 2.45 -3.74 -1.13; O 90: 0.73 -1.01 -2.88; O 132: -1.35 -3.78 -3.10; O 128: 2.35 0.80 -2.03; O 86: -2.86 -0.06 1.48; Zn 38: 0.23 -2.73 -3.35; O 80: 0.68 -5.07 2.15; O 99: -2.08 -5.57 -1.38; Zn 48: 1.10 -6.21 0.68; O 153: -2.64 -5.21 1.70; Zn 47: 1.97 3.23 0.41; O 156: 2.65 -5.33 -0.19; Ga 2: -2.66 1.62 2.24; O 138: -3.89 -2.37 -1.58; O 72: -1.30 -3.17 3.61; Ga 20: 3.66 0.96 1.69", "nuclei": [{"nucleus": "²H of atom 161", "is": "an H on metal", "neighbours_(and_how_many_O_each_metal_has)": "Ga at 1.65 Å (3 O), Zn at 2.05 Å (3 O), Zn at 2.11 Å (3 O); nearest O at 2.82 and 2.90 Å", "C_Q_MHz": {"r²SCAN": 0.055, "LAK": 0.057, "HSE06": 0.057}, "η": {"r²SCAN": 0.49, "LAK": 0.49, "HSE06": 0.52}}, {"nucleus": "²H of atom 162", "is": "a hydroxyl's H", "neighbours_(and_how_many_O_each_metal_has)": "nearest O at 0.984 and 1.98 Å; its O has Zn at 1.96 Å (3 O), Zn at 2.13 Å (4 O), Zn at 2.25 Å (4 O)", "C_Q_MHz": {"r²SCAN": 0.242, "LAK": 0.242, "HSE06": 0.243}, "η": {"r²SCAN": 0.02, "LAK": 0.02, "HSE06": 0.02}}, {"nucleus": "¹⁷O of atom 155", "is": "a hydroxyl's O", "neighbours_(and_how_many_O_each_metal_has)": "Zn at 1.96 Å (3 O), Zn at 2.13 Å (4 O), Zn at 2.25 Å (4 O); H at 0.984 Å", "from_the_defect_Å": 0.98, "in_the_perfect_film": "Zn at 1.89 Å (4 O), Zn at 1.90 Å (4 O), Zn at 1.91 Å (4 O)", "moved_from_there_Å": 0.42, "in_the_perfect_film_in_r²SCAN": {"C_Q_MHz": 5.2, "η": 0.5}, "C_Q_MHz": {"r²SCAN": -4.73, "LAK": -4.92, "HSE06": -4.83}, "η": {"r²SCAN": 0.5, "LAK": 0.45, "HSE06": 0.5}}, {"nucleus": "⁷¹Ga of atom 19", "is": "the nearest metal to an H on metal", "neighbours": "O at 1.81, 1.82 and 1.93 Å; H at 1.65 Å; nearest metal Zn at 3.00 Å", "from_the_defect_Å": 1.65, "in_the_perfect_film": "O at 1.79, 1.82, 1.83 and 1.96 Å; nearest metal Zn at 2.99 Å", "moved_from_there_Å": 0.07, "in_the_perfect_film_in_r²SCAN": {"C_Q_MHz": 22.9, "η": 0.82}, "C_Q_MHz": {"r²SCAN": 14.6, "LAK": 14.7, "HSE06": 15.2}, "η": {"r²SCAN": 0.76, "LAK": 0.75, "HSE06": 0.75}}], "other_atoms_within_4_Å": {"columns": "the atom (and its neighbours), its distance from the defect in Å, C_Q in MHz in the perfect film in r²SCAN, the same here in r²SCAN, LAK and HSE06, and η here in r²SCAN", "rows": ["O 140 (Ga2Zn) 1.98 -4.30 -3.53 -3.32 -3.71 0.29", "Zn 46 (3 O and 1 H, was 4 O) 2.05 24.9 -31.6 -31.8 -33.2 0.87", "Zn 56 (3 O and 1 H, was 4 O) 2.06 -21.0 39.0 39.4 39.3 0.30", "Zn 68 (4 O) 2.53 -23.9 -20.9 -21.1 -21.9 0.56", "Zn 43 (4 O) 2.53 34.3 -29.1 -29.3 -30.4 0.43", "O 114 (GaZn2) 2.78 4.45 5.31 4.94 5.48 0.38", "O 94 (GaZn2) 2.81 5.25 4.65 -4.25 4.83 0.92", "O 104 (Ga2Zn) 2.82 5.10 5.20 4.81 5.40 0.89", "O 98 (Ga2Zn2) 2.86 2.93 3.22 3.11 3.30 0.24", "Zn 69 (4 O) 2.92 28.4 27.1 27.7 27.5 0.43", "O 105 (GaZn2) 2.93 5.25 4.82 4.43 5.01 0.34", "O 121 (Ga2Zn) 2.98 4.53 4.76 4.47 4.89 0.64", "Ga 6 (5 O) 3.04 -16.0 7.3 7.4 7.6 0.68", "Ga 17 (4 O) 3.05 -12.0 11.4 11.3 11.7 0.35", "O 90 (GaZn2) 3.14 3.36 3.71 3.45 3.84 0.48", "O 132 (GaZn3) 3.20 -1.98 1.39 1.37 1.36 0.62", "O 128 (Ga2Zn) 3.21 4.64 4.78 4.39 4.97 0.28", "O 86 (GaZn2, was Ga2Zn2) 3.22 -2.46 4.03 3.81 4.16 0.69", "Zn 38 (4 O) 3.23 -25.1 29.2 29.7 29.8 0.95", "O 80 (Zn3) 3.30 5.30 5.64 5.21 5.82 0.52", "O 99 (GaZn3) 3.36 3.86 3.22 3.08 3.28 0.21", "Zn 48 (4 O) 3.66 23.1 23.3 23.5 23.6 0.87", "O 153 (Zn4) 3.73 -1.40 1.77 1.62 1.86 0.64", "Zn 47 (4 O) 3.77 -12.4 -12.7 -12.9 -13.2 0.12", "O 156 (Ga2Zn) 3.81 5.14 5.04 4.70 5.22 0.65", "Ga 2 (4 O) 3.83 17.2 -13.8 -13.9 -14.5 0.53", "O 138 (GaZn2) 3.87 4.98 5.19 4.87 5.30 0.34", "O 72 (Ga2Zn) 3.91 5.03 5.34 4.96 5.55 0.12", "Ga 20 (4 O) 3.98 13.9 13.7 13.8 14.5 0.85"]}, "run_times": ["r²SCAN ground state, with core levels and field gradients, in VASP, 2 runs (162 to 163 atoms): 385 to 725 s each on 16 vCPUs (AMD EPYC, Intel Xeon).", "LAK ground state, with core levels and field gradients, in VASP (163 atoms): 682 s on 16 vCPUs (AMD EPYC).", "HSE06 ground state, with core levels and field gradients, in VASP (163 atoms): 2,118 s on 16 vCPUs (AMD EPYC)."]}